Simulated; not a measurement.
{"step": "H2O* → OH* + H*", "covered_by": "O*, 13 in the cell, or 13.4 a nm²", "face": "CsCl-type RuSi(110)", "about": "Part of a network of reactions for the thermal atomic layer deposition of RuSi on itself. The slab was cut from the crystal at rev-vdW-DF2's lattice (a = 2.931 Å), and is 6.3 Å thick, with its lowest 50% of atoms held and Ru and Si outermost. In rev-vdW-DF2 it had the lowest surface energy of 8 endings of 5 low-index faces that aren't polar, each in its smallest cell, at chemical potentials midway between those of the film's equilibria with its two neighbouring solids. In rev-vdW-DF2's tests of this slab with Cl, CO and an adatom, a finer k-mesh than the energies' moved an energy of adsorption by up to 0.03 eV (1.5%), a wider cell (where the site was the same) by 0.02 eV (1.1%), and more held layers by 0.04 eV (2.2%), where the percentages are of those energies' mean size. The film is taken to be this form of the crystal, though it may grow in another, or be amorphous.", "method": "Plane-wave PAW DFT in our DFT code. rev-vdW-DF2 made the structures and vibrations, from starts that learned potentials proposed, and r²SCAN+rVV10, optB88-vdW and RPBE are single points on those structures. optB88-vdW is close kin to rev-vdW-DF2, so their agreement shows little. RPBE has no dispersion, so it binds large fragments too weakly, to the slab and to each other. A star marks what is adsorbed. Energies are electronic, with no zero-point energy unless they say so. PET-MAD ran with D3 dispersion. The slab is Ru32Si32, with its lowest 32 atoms held, in a cell of 0.97 nm² by 22.5 Å, with a dipole correction. Its k-mesh is 2×2 shifted for structures and 3×3 for energies, which are extrapolated from a Gaussian smearing of 0.2 eV. Each energy had a search for lower electronic states. rev-vdW-DF2's also tested for a magnet, and the other methods have spin only where it found one. In a bond or a structure the slab's atoms are marked (s) and the layer's (l), and z is from the slab's highest atom under the layer alone. Atoms count as bonded within 1.22 times the sum of their covalent radii plus 0.1 Å, and hollows of different stacking aren't told apart. Wavenumbers are with the slab held still, so by the reduced mass the stretch of a bond to one of its atoms is too low, by up to about half where that atom is much the lighter. The layer is held still too, so the stretch of a heavy atom's bond to one of its light atoms can be several times too low. The layer's copies are spectators, and whatever the equation names is added to them. Every structure has that same count, which stay whole on the slab but are arranged anew, and its energy is taken against the layer alone, as its own search arranged it, which needn't be the lowest way. What is added can squeeze the spectators into the rest of a small cell, which can cost more than on a wide face at this coverage. Only a metal atom that is added, bare or in a complex, may bond to spectators, and not if one of its ligands is their like. Any other bond to one counts as another species, and so as another step. Whether such a layer would form, or last at a process's temperature, isn't tested here. Each reactant and product is at its lowest found, in a cell of its own with the whole layer.", "the_layer_alone_in_rev-vdW-DF2": {"copies_by_their_bonds": {"O to 2 Ru and 1 Si": 5, "O to 2 Si": 5, "O to 1 Ru and 2 Si": 2, "O to 1 Ru and 1 Si": 1}, "copies_under_a_slab_atom": 1, "it_rebuilds_the_face": "It moves atoms of the slab by up to about 1.5 Å."}, "search": "The learned potential PET-MAD began 18 scans and 40 guesses with the bonds half made, tried tops in 112 further arrangements of the spectators, and refined the lowest. DFT tried 2 of its lowest paths, and a lower one may exist. Moves between sites, of the spectators too, are taken to be faster than the step.", "known_errors": ["Against 15 barriers of small molecules on Ru, Rh, Ir and NiAl, derived from measurements (three are those of functionals that match molecular beams, one of them RPBE), the mean absolute error was 0.41 eV (46% of the mean size) in rev-vdW-DF2, 0.50 (55%) in r²SCAN+rVV10, 0.35 (39%) in optB88-vdW and 0.16 (18%) in RPBE. On average rev-vdW-DF2 put the 7 from the gas 0.56 eV (77%) too low, the 5 splittings on the surface 0.29 eV (31%) too low and the 3 recombinations 0.28 eV (22%) too high. In rev-vdW-DF2, 29 differences between them of over 0.2 eV (0.87 on average) were 58% off, and 86% had the right sign. So rev-vdW-DF2 missed our pass mark (0.2 eV and 25%, with differences under 50% off and 85% right in sign). RPBE met it. Trends between faces are barely tested. No measured case had a halogen, a precursor or a large ligand, or was on Mo or a silicide.", "That check is of clean faces. Among spectators only two values were checked, water's binding among O on Ru and CO's barrier to burning among O on Rh (with 0.44 of a layer, against the measured 0.5), and the mean absolute error was 0.18 eV (20% of the mean size) in rev-vdW-DF2, 0.33 (37%) in r²SCAN+rVV10, 0.18 (21%) in optB88-vdW and 0.27 (30%) in RPBE. These are too few for a pass.", "A lower arrangement may exist. A fragment that is no step's reactant has seldom had such a start.", "Of 161 random states and tops on covered faces, a search twice as long from another seed found one lower by over 0.1 eV for 29 (18%), by 1.12 eV at most, and only a higher one for 25. It found one for 1 of the 2 that had none.", "In 14 random cases with no spin in the narrower cells, VASP's r²SCAN+rVV10 gave the saddles' heights over their two ends within 0.008 eV of this program's on average (1.0% of their mean size), and 0.04 eV at worst."], "outcome": "The top is a saddle that was converged on DFT's forces, with a negative curvature along its mode. DFT relaxations from its two sides gave the structures before and after it. Those could stop at 0.05 eV/Å, so either may be a shelf and no true minimum.", "top_above_the_reactants_eV": {"covered": {"rev-vdW-DF2": 1.14, "r²SCAN+rVV10": 1.08, "optB88-vdW": 1.11, "RPBE": 1.16, "range": "0.08 eV, 7% of their mean size (0.06 eV without RPBE)"}, "clean": {"rev-vdW-DF2": 0.83, "r²SCAN+rVV10": 1.02, "optB88-vdW": 0.78, "RPBE": 0.9}}, "top_above_the_free_molecule_eV": {"covered": {"rev-vdW-DF2": 0.17, "r²SCAN+rVV10": 0.01, "optB88-vdW": 0.07, "RPBE": 0.79, "range": "0.78 eV, 300% of their mean size (0.16 eV without RPBE)", "signs": "too near zero to tell"}, "clean": {"rev-vdW-DF2": 0.39, "r²SCAN+rVV10": 0.45, "optB88-vdW": 0.35, "RPBE": 0.84}}, "top_above_the_products_eV": {"covered": {"rev-vdW-DF2": 1.36, "r²SCAN+rVV10": 1.39, "optB88-vdW": 1.46, "RPBE": 1.39, "range": "0.10 eV, 7% of their mean size (0.10 eV without RPBE)"}, "clean": {"rev-vdW-DF2": 1.02, "r²SCAN+rVV10": 1.14, "optB88-vdW": 1.12, "RPBE": 1.07}}, "reaction_energy_eV": {"covered": {"rev-vdW-DF2": -0.22, "r²SCAN+rVV10": -0.31, "optB88-vdW": -0.36, "RPBE": -0.22, "range": "0.14 eV, 50% of their mean size (0.14 eV without RPBE)", "signs": "agree"}, "clean": {"rev-vdW-DF2": -0.19, "r²SCAN+rVV10": -0.13, "optB88-vdW": -0.34, "RPBE": -0.17}}, "rise_of_the_top_from_the_clean_face_eV": {"rev-vdW-DF2": -0.22, "r²SCAN+rVV10": -0.44, "optB88-vdW": -0.28, "RPBE": -0.05, "range": "0.39 eV, 158% of their mean size (0.22 eV without RPBE)", "signs": "agree"}, "rates": {"about": "By transition-state theory, at kT/h over the highest in free energy of the top and the two sides, with no tunnelling, diffusion or count of equivalent paths. Where two fragments meet, a constant is per site, and is to be multiplied by both coverages. The adsorbate's atoms vibrate harmonically on a rigid slab, with imaginary modes and those under 50 cm⁻¹ raised to that, which understates the entropy of what is loosely bound. They leave out the layer's own vibrations and the entropy of its arrangements.", "°C": [200, 300, 400], "forward": {"rev-vdW-DF2_zero_point_change_to_the_top_eV": -0.19, "rev-vdW-DF2_prefactor_over_the_top_at_300_°C_per_s": "3.7e+12", "log10_rate_constant_per_s": {"rev-vdW-DF2": [2.3, 4.2, 5.4], "r²SCAN+rVV10": [3.0, 4.7, 5.9], "optB88-vdW": [2.7, 4.5, 5.7], "RPBE": [2.1, 4.0, 5.3], "range": [0.9, 0.7, 0.6], "range_without_RPBE": [0.7, 0.5, 0.5]}}, "backward": {"rev-vdW-DF2_zero_point_change_to_the_top_eV": -0.06, "rev-vdW-DF2_prefactor_over_the_top_at_300_°C_per_s": "4.9e+12", "log10_rate_constant_per_s": {"rev-vdW-DF2": [-1.2, 1.3, 3.0], "r²SCAN+rVV10": [-1.5, 1.0, 2.8], "optB88-vdW": [-2.3, 0.4, 2.2], "RPBE": [-1.5, 1.1, 2.8], "range": [1.1, 0.9, 0.8], "range_without_RPBE": [1.1, 0.9, 0.8]}}, "from_the_gas": {"about": "Of an ideal gas that is trapped at every collision, and then either leaves or takes this step, on 15 sites a nm². It assumes a free way to where the path begins, which may be a ready hole in the layer, so the real chance may be orders of magnitude lower.", "collisions_per_site_and_s_at_10_Pa": [19000.0, 17000.0, 16000.0], "log10_chance_per_collision_if_the_way_in_is_free": {"rev-vdW-DF2": [-4.6, -4.3, -4.1], "r²SCAN+rVV10": [-2.8, -2.9, -2.9], "optB88-vdW": [-3.5, -3.4, -3.4], "RPBE": [-11.1, -9.8, -8.7], "range": [8.3, 6.9, 5.8], "range_without_RPBE": [1.8, 1.4, 1.2]}}}, "in_rev-vdW-DF2": {"apart": {"H2O*": "O to 1 Si", "H*": "H to 2 Ru", "OH*": "O to 1 Si"}, "along_the_path": {"before": {"eV_against_the_top_on_the_structures_mesh": -0.6, "parting_O1–H2_Å": 0.98, "bonded": "O to 1 Si"}, "top": {"eV_against_the_top_on_the_structures_mesh": 0.0, "parting_O1–H2_Å": 1.23, "bonded": "O to 1 Si; H to 1 Ru"}, "after": {"eV_against_the_top_on_the_structures_mesh": -0.7, "parting_O1–H2_Å": 2.23, "bonded": "O to 1 Si; H to 1 Ru and 1 Si"}}, "at_the_top": {"bonds_to_the_slab_Å": {"O1–Si(s)": [1.77], "H2–Ru(s)": [1.89]}, "own_bonds_Å": {"O1–H2": 1.23, "O1–H3": 0.98}, "bader_charge_e": -0.31, "bader_charges_e": {"O1": -1.23, "H2": 0.33, "H3": 0.59}, "work_function_eV": {"the_layer_alone": 5.73, "with_it": 5.2}, "wavenumbers_cm-1": "911i 187 304 428 558 781 1004 1291 3555", "to_the_nearest_spectators_Å": ["H2–O(l) 2.38", "O1–O(l) 2.64", "O1–O(l) 2.72"], "structure_Å": "O1 0.00 0.00 1.23; H2 0.25 0.74 0.28; H3 0.81 -0.13 1.77; Si(s) -0.36 -1.38 0.18; Ru(s) -0.31 1.17 -1.47; O(l) -0.31 2.95 -0.45; O(l) 1.16 -1.89 -0.21; O(l) -1.09 -2.49 1.22"}}, "doubts": ["The barrier to getting through the layer from the gas has no estimate here, and may be what limits this step."], "notes_on_the_results": {"doubts": ["H2O*, with the layer, moves an atom of the slab by about 1.59 Å, so it doesn't simply lie on the face as that was cut.", "H*, with the layer, moves an atom of the slab by about 2.01 Å, so it doesn't simply lie on the face as that was cut.", "In rev-vdW-DF2 1 of 5 starts of H* didn't stay as they were. The lowest of those moved an atom of the surface by 2.4 Å, 0.47 eV above the given state.", "OH*, with the layer, moves an atom of the slab by about 2.11 Å, so it doesn't simply lie on the face as that was cut.", "The top, with the layer, moves an atom of the slab by about 1.76 Å, so it doesn't simply lie on the face as that was cut."]}, "run_times": ["a search for a fragment's layers with the learned potential PET-MAD (84 atoms): 2,364 s on 16 vCPUs (AMD EPYC).", "anneals by molecular dynamics, and relaxations with a learned potential, and not DFT (77 atoms): 100 s on one shared H100.", "relaxations with a learned potential, and not DFT (77 atoms): 2 s on one shared H100.", "rev-vdW-DF2 relaxation of a slab in our DFT code, 5 runs (77 atoms): 63 to 170 s each on 16 vCPUs (AMD EPYC, Intel Xeon).", "rev-vdW-DF2 single point on a slab in our DFT code, with a search for lower electronic states, 3 runs (77 to 80 atoms): 18 to 776 s each on 16 vCPUs (AMD EPYC, Intel Xeon).", "a search for a fragment's poses with the learned potential PET-MAD (67 atoms): 131 s on 16 vCPUs (AMD EPYC).", "a search for a step's saddles with the learned potential PET-MAD, 2 runs (67 to 80 atoms): 1,470 to 1,654 s each on 16 vCPUs (AMD EPYC).", "a search for a fragment's poses among spectators with the learned potential PET-MAD (80 atoms): 687 s on 16 vCPUs (Intel Xeon).", "rev-vdW-DF2 search for a saddle and its ends in our DFT code, with the learned potential PET-MAD choosing the steps (80 atoms): 587 s on 16 vCPUs (Intel Xeon).", "r²SCAN+rVV10 single point on a slab in our DFT code, with a search for lower electronic states, 2 runs (77 to 80 atoms): 161 to 365 s each on 16 vCPUs (AMD EPYC, Intel Xeon).", "optB88-vdW single point on a slab in our DFT code, with a search for lower electronic states, 2 runs (77 to 80 atoms): 31 to 42 s each on 16 vCPUs (AMD EPYC).", "RPBE single point on a slab in our DFT code, with a search for lower electronic states, 2 runs (77 to 80 atoms): 32 to 38 s each on 16 vCPUs (AMD EPYC, Intel Xeon).", "rev-vdW-DF2 force constants of an adsorbate by finite differences in our DFT code (80 atoms): 161 s on 16 vCPUs (AMD EPYC)."]}